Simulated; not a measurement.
{"property": "hyperfine couplings of a paramagnetic defect, as ESR and ENDOR would see them", "host": "wurtzite AlN", "formula": "AlN", "defect": "Ga on a site of Al next to Li on a site of Al", "symbol": "Ga_Al–Li_Al", "charge": 0, "spin_S": "1", "method": "Every coupling is calculated by DFT, and not measured, in the plane-wave PAW program VASP 6.6.1 (a patched build), with the tensors as in Szász, Hornos, Marsman and Gali (Phys. Rev. B 88, 075202). Each is under its method's name: the screened hybrid HSE06; DD-PBE0, an unscreened hybrid with a share of 1/ε∞ = 0.236 of exact exchange (with ε∞ from r²SCAN in our DFT code); the meta-GGA r²SCAN; or the GGA PBEsol. With less exact exchange a trapped carrier tends to spread further. The cell has 160 sites, on r²SCAN's lattice from our DFT code, with the Γ point alone, a cutoff of 435 eV and the PAW files Al_GW, Ga_d_GW, Li_sv_GW and N. The starting structure and the spin came from an earlier search over sites, shapes and spins, in r²SCAN and HSE06 in our DFT code. HSE06 relaxed it at that spin, aiming at forces under 0.05 eV/Å. Each method was then made self-consistent at that one structure and spin, from HSE06's orbitals. To show the one k-point's error, which is probably smaller in the hybrids, PBEsol was also run on a 2×2×2 Monkhorst–Pack mesh. The contact term includes VASP's perturbative term for the core's polarisation at N, which VASP finds with a GGA's potential in every method. It leaves out the frozen core's polarisation at Al and Ga. No zero-field splitting is given, since this method can't give one for spins on heavier atoms or on separate anions. The calculation is scalar-relativistic, with no spin–orbit coupling, and so has no g shift and no orbital term. It has no vibrations either. Nuclear spins, moments and abundances are from EasySpin's table, after Stone (IAEA INDC(NDS)-0658 and 0650).", "lab_check": "For nuclei other than transition-metal guests' own, the method passed its check against 73 measured couplings of 45 centres: HSE06's median error in a coupling's size was 7%, with 65 within 30%. DD-PBE0's was 7%, r²SCAN's 10% and PBEsol's 19%. HSE06's median error in 16 measured quadrupole couplings' sizes was 8%, and 58 of 71 centres had the point group of their source's model. Signs weren't checked, and many of the measured values were read from abstracts or from others' tables. Another 8 measured centres have no finished calculation.", "known_error": "In tests in HSE06 on a few centres, the largest coupling of the atom with the most spin changed by up to 7% in a cell twice as large (5 centres, in SiC, AlN, Si₃N₄ and HfO₂), by up to 3% with a higher cutoff and finer grids (9 centres), and by under 1% when relaxed further (10). In the first two of those tests, weaker couplings changed by up to 11% and 6%. All of those were at the Γ point. For five more centres in smaller cells of InGaZnO₄, In₂O₃ and ZnO, three of them at a mean-value point, the higher cutoff and finer grids changed none by over 4%. In narrower gaps the spin reaches further, and the errors are larger: for Se⁺ in Si, in PBEsol, 512 sites on a mesh changed the nearest Si's coupling by about 20%, and a weaker one by over a factor of two. Each PAW file was tested on a few small radicals or free ions, against all-electron X2C in PySCF in the same functional, with the coupling's operator by our own code. Each isotope below has VASP's error in a for the worst test with s-like spin, and for the worst with pure p or d spin, whose a comes from polarisation alone, where there was such a test. Those errors are percentages of the all-electron HSE06 value, and a positive one lies on the side away from zero. With p or d spin, much of r²SCAN's and PBEsol's difference from HSE06 in a is this error in the core's treatment, so b and the atoms' spins compare the functionals more fairly. The field gradients weren't tested in that way. Quadrupole couplings of B, Zn, Ga, Ge and In may be somewhat off. Searching 61 defects again, with three times the random moves, found a lower state at 7 of their 183 stable charges (4%).", "definitions": "Couplings are for H = S·A·I, with the state's whole spin S, and include the sign of the isotope's magnetic moment. The isotropic part a is the contact term. The axial part b is half of the dipolar principal value of largest size, so an axial tensor has a + 2b along its axis and a − b across it. At g = 2, 28.0 MHz splits a line by 1 mT. Vzz is the electric field gradient's principal value of largest size, and η is |Vxx − Vyy|/|Vzz|. In the methods other than HSE06, b and Vzz are from the principal values whose axes lie nearest to HSE06's. An atom's spin is the net spin, in electrons, of all the space that is nearer to it than to any other atom, so a vacancy's is shared among its neighbours. The parts by angular momentum are those within its PAW sphere, which misses much of a diffuse orbital and can take in some of a neighbour's. Places are in Å from the defect's middle. They and the axes are in the Cartesian frame of the primitive cell below. A small v is a vacancy.", "notes": ["The quadrupole coupling of Al may be somewhat too small, through its PAW file.", "The quadrupole coupling of Li may be somewhat too large. "], "structure_in_HSE06": {"in_words": "One Li lies on a 4-fold site of Al, with 4 N at 1.90 to 2.27 Å. One Ga lies on a 4-fold site of Al, with 4 N at 1.92 to 1.95 Å. Those two atoms are 3.32 Å apart.", "atoms_as_element_x_y_z_spin": ["Li 0.85 0.49 -1.33 0.06", "Ga -0.85 -0.49 1.33 0.00", "N 0.73 2.34 -1.76 0.08", "N 2.39 -0.54 -1.77 0.08", "N -2.40 0.46 0.72 0.00", "N -0.80 -2.32 0.72 0.00", "N 0.79 0.45 0.93 0.73", "N -0.81 -0.47 3.28 0.05", "N -1.01 -0.58 -1.83 0.75"]}, "spin_on_all_atoms_by_element": {"HSE06": {"Al": 0.0, "Ga": -0.01, "Li": 0.06, "N": 1.95}, "DD-PBE0": {"Al": 0.0, "Ga": 0.0, "Li": 0.06, "N": 1.94}, "r²SCAN": {"Al": 0.0, "Ga": -0.01, "Li": 0.06, "N": 1.95}, "PBEsol": {"Al": 0.04, "Ga": 0.0, "Li": 0.06, "N": 1.91}, "PBEsol on the mesh": {"Al": 0.04, "Ga": 0.0, "Li": 0.06, "N": 1.9}}, "isotopes": {"⁶⁹Ga": {"I": "3/2", "γ/2π_MHz/T": 10.248, "Q_barn": 0.171, "natural_abundance_percent": 60.108, "tests_on_radicals": {"with s-like spin": {"all_electron_a_in_HSE06_MHz": 1783, "VASP's_error_percent": {"HSE06": -1, "r²SCAN": -3, "PBEsol": 0}}, "with pure p spin": {"all_electron_a_in_HSE06_MHz": -310, "VASP's_error_percent": {"HSE06": 22, "r²SCAN": 31, "PBEsol": 5}}, "VASP's_error_in_b_in_HSE06_percent": -2}}, "⁷Li": {"I": "3/2", "γ/2π_MHz/T": 16.548, "Q_barn": -0.04, "natural_abundance_percent": 92.41, "tests_on_radicals": {"with s-like spin": {"all_electron_a_in_HSE06_MHz": 385, "VASP's_error_percent": {"HSE06": -5, "r²SCAN": -7, "PBEsol": -4}}}}, "¹⁴N": {"I": "1", "γ/2π_MHz/T": 3.078, "Q_barn": 0.02044, "natural_abundance_percent": 99.632, "tests_on_radicals": {"with s-like spin": {"all_electron_a_in_HSE06_MHz": 127, "VASP's_error_percent": {"HSE06": 2, "r²SCAN": 13, "PBEsol": 5}}, "with pure p spin": {"all_electron_a_in_HSE06_MHz": 26.2, "VASP's_error_percent": {"HSE06": 6, "r²SCAN": 67, "PBEsol": 22}}, "VASP's_error_in_b_in_HSE06_percent": 3}}, "²⁷Al": {"I": "5/2", "γ/2π_MHz/T": 11.103, "Q_barn": 0.1466, "natural_abundance_percent": 100.0, "tests_on_radicals": {"with s-like spin": {"all_electron_a_in_HSE06_MHz": 640, "VASP's_error_percent": {"HSE06": -1, "r²SCAN": -5, "PBEsol": 0}}, "with pure p spin": {"all_electron_a_in_HSE06_MHz": -118, "VASP's_error_percent": {"HSE06": 4, "r²SCAN": 11, "PBEsol": -4}}, "VASP's_error_in_b_in_HSE06_percent": 0}}}, "about_the_shells": "No symmetry was imposed on the runs. The approximate point group has those of the crystal's operations that keep the nearby atoms within 0.07 Å (0.2 Å in a flexible network, if its bonds match), and the main spins and their couplings within 15%, in HSE06 or on a mesh if one was run. Spins and tensors are averaged over it, since the supercell and its k-point often have less symmetry than the defect. Where they split like nuclei by more than that, the group found is too low. A shell is the nuclei of one element that lie about as far from the defect's middle and whose principal values match within about 5% of the largest, by symmetry or by chance. Its values are their mean, and its place, neighbours and axis are those of one of them. Only the defect's own atoms, those with the most spin and the most strongly coupled are given, and none that lies nearly as close to the defect's image in the next cell. The values are for one frozen structure, whose spin can be gathered on fewer atoms than ESR finds. A real centre that hops or tunnels between like distortions shows their average, and one on another of the host's sites may differ.", "approximate_point_group": "Cs", "shells": [{"nucleus": "⁶⁹Ga", "count": 1, "role": "the defect's own", "place_Å": "-0.85 -0.49 1.33", "from_the_nearest_atom_with_the_most_spin_Å": 3.17, "neighbours": "4 N at 1.92 to 1.95 Å", "spin_on_each_atom": {"HSE06": -0.005, "DD-PBE0": -0.004, "r²SCAN": -0.005, "PBEsol": 0.0, "PBEsol on the mesh": 0.0}, "spin_in_its_sphere_in_HSE06": {"s": -0.005, "p": -0.01, "d": 0.01}, "isotropic_a_MHz": {"HSE06": -47.6, "DD-PBE0": -47.0, "r²SCAN": -45.6, "PBEsol": -33.8, "PBEsol on the mesh": -33.7}, "axial_b_MHz": {"HSE06": -0.73, "DD-PBE0": -0.75, "r²SCAN": -0.76, "PBEsol": -1.25, "PBEsol on the mesh": -1.24}, "principal_values_in_HSE06_MHz": [-49.1, -47.5, -46.3], "quadrupole_coupling_eQVzz/h_MHz": {"HSE06": 12.8, "DD-PBE0": 12.8, "r²SCAN": 12.2, "PBEsol": 11.7, "PBEsol on the mesh": 11.6}, "η_in_HSE06": 0.28}, {"nucleus": "⁷Li", "count": 1, "role": "the defect's own", "place_Å": "0.85 0.49 -1.33", "from_the_nearest_atom_with_the_most_spin_Å": 2.21, "neighbours": "4 N at 1.90 to 2.27 Å", "spin_on_each_atom": {"HSE06": 0.062, "DD-PBE0": 0.062, "r²SCAN": 0.056, "PBEsol": 0.057, "PBEsol on the mesh": 0.059}, "spin_in_its_sphere_in_HSE06": {"s": -0.002, "p": 0.007}, "isotropic_a_MHz": {"HSE06": -7.91, "DD-PBE0": -8.0, "PBEsol": -5.83, "PBEsol on the mesh": -5.68}, "axial_b_MHz": {"HSE06": -1.52, "DD-PBE0": -1.5, "r²SCAN": -1.28, "PBEsol": -0.84, "PBEsol on the mesh": -0.87}, "principal_values_in_HSE06_MHz": [-10.9, -6.95, -5.84], "axis_of_b_in_HSE06": "-0.50 0.87 0.00", "quadrupole_coupling_eQVzz/h_MHz": {"HSE06": 0.43, "DD-PBE0": 0.42, "r²SCAN": 0.4, "PBEsol": 0.34, "PBEsol on the mesh": 0.34}, "η_in_HSE06": 0.38}, {"nucleus": "¹⁴N", "count": 1, "place_Å": "0.79 0.45 0.93", "from_the_nearest_atom_with_the_most_spin_Å": 3.46, "neighbours": "2 Al at 1.89 Å, 1 Ga at 1.93 Å and 1 Li at 2.27 Å", "spin_on_each_atom": {"HSE06": 0.729, "DD-PBE0": 0.725, "r²SCAN": 0.663, "PBEsol": 0.542, "PBEsol on the mesh": 0.55}, "spin_in_its_sphere_in_HSE06": {"s": 0.017, "p": 0.483}, "isotropic_a_MHz": {"HSE06": 11.3, "DD-PBE0": 11.0, "r²SCAN": 20.7, "PBEsol": 7.06, "PBEsol on the mesh": 7.29}, "core's_part_of_a_in_HSE06_MHz": -17.1, "axial_b_MHz": {"HSE06": 17.0, "DD-PBE0": 17.0, "r²SCAN": 15.7, "PBEsol": 12.2, "PBEsol on the mesh": 12.5}, "principal_values_in_HSE06_MHz": [45.4, -6.12, -5.38], "axis_of_b_in_HSE06": "-0.01 -0.01 1.00", "quadrupole_coupling_eQVzz/h_MHz": {"HSE06": 4.99, "DD-PBE0": 4.97, "r²SCAN": 4.4, "PBEsol": 3.28, "PBEsol on the mesh": 3.35}, "η_in_HSE06": 0.29}, {"nucleus": "¹⁴N", "count": 1, "role": "the one with the most spin in HSE06", "place_Å": "-1.01 -0.58 -1.83", "neighbours": "3 Al at 1.89 to 1.92 Å and 1 Li at 2.21 Å", "spin_on_each_atom": {"HSE06": 0.752, "DD-PBE0": 0.748, "r²SCAN": 0.693, "PBEsol": 0.571, "PBEsol on the mesh": 0.579}, "spin_in_its_sphere_in_HSE06": {"s": 0.017, "p": 0.492}, "isotropic_a_MHz": {"HSE06": 10.1, "DD-PBE0": 9.87, "r²SCAN": 20.1, "PBEsol": 6.44, "PBEsol on the mesh": 6.56}, "core's_part_of_a_in_HSE06_MHz": -17.3, "axial_b_MHz": {"HSE06": 17.5, "DD-PBE0": 17.4, "r²SCAN": 16.4, "PBEsol": 13.0, "PBEsol on the mesh": 13.2}, "principal_values_in_HSE06_MHz": [45.1, -7.48, -7.22], "axis_of_b_in_HSE06": "0.82 0.47 0.32", "quadrupole_coupling_eQVzz/h_MHz": {"HSE06": 5.57, "DD-PBE0": 5.56, "r²SCAN": 5.08, "PBEsol": 4.0, "PBEsol on the mesh": 4.1}, "η_in_HSE06": 0.02}, {"nucleus": "²⁷Al", "count": 2, "place_Å": "-0.79 -2.34 -1.16", "from_the_nearest_atom_with_the_most_spin_Å": 1.89, "neighbours": "4 N at 1.86 to 1.89 Å", "spin_on_each_atom": {"HSE06": -0.002, "DD-PBE0": -0.002, "r²SCAN": -0.003, "PBEsol": 0.001, "PBEsol on the mesh": 0.001}, "spin_in_its_sphere_in_HSE06": {"s": -0.003, "p": -0.005, "d": 0.004}, "isotropic_a_MHz": {"HSE06": -14.1, "DD-PBE0": -14.0, "r²SCAN": -13.8, "PBEsol": -10.9, "PBEsol on the mesh": -10.5}, "axial_b_MHz": {"HSE06": 0.62, "DD-PBE0": 0.62, "r²SCAN": 0.46, "PBEsol": 0.43, "PBEsol on the mesh": 0.42}, "principal_values_in_HSE06_MHz": [-14.9, -14.5, -12.9], "axis_of_b_in_HSE06": "-0.16 0.92 -0.35", "quadrupole_coupling_eQVzz/h_MHz": {"HSE06": 3.88, "DD-PBE0": 3.87, "r²SCAN": 3.41, "PBEsol": 3.11, "PBEsol on the mesh": 3.11}, "η_in_HSE06": 0.99}, {"nucleus": "²⁷Al", "count": 2, "place_Å": "2.37 -0.50 1.31", "from_the_nearest_atom_with_the_most_spin_Å": 4.62, "neighbours": "4 N at 1.87 to 1.91 Å", "spin_on_each_atom": {"HSE06": -0.003, "DD-PBE0": -0.003, "r²SCAN": -0.004, "PBEsol": 0.0, "PBEsol on the mesh": 0.0}, "spin_in_its_sphere_in_HSE06": {"s": -0.003, "p": -0.005, "d": 0.003}, "isotropic_a_MHz": {"HSE06": -13.3, "DD-PBE0": -13.2, "r²SCAN": -12.7, "PBEsol": -9.78, "PBEsol on the mesh": -9.78}, "axial_b_MHz": {"HSE06": 0.56, "DD-PBE0": 0.56, "r²SCAN": 0.43, "PBEsol": 0.44, "PBEsol on the mesh": 0.46}, "principal_values_in_HSE06_MHz": [-14.1, -13.7, -12.2], "axis_of_b_in_HSE06": "0.85 -0.50 0.14", "quadrupole_coupling_eQVzz/h_MHz": {"HSE06": 5.17, "DD-PBE0": 5.17, "r²SCAN": 4.89, "PBEsol": 4.82, "PBEsol on the mesh": 4.81}, "η_in_HSE06": 0.5}, {"nucleus": "²⁷Al", "count": 1, "place_Å": "-0.81 -0.47 -3.74", "from_the_nearest_atom_with_the_most_spin_Å": 1.92, "neighbours": "4 N at 1.87 to 1.92 Å", "spin_on_each_atom": {"HSE06": 0.0, "DD-PBE0": 0.0, "r²SCAN": -0.002, "PBEsol": 0.002, "PBEsol on the mesh": 0.002}, "spin_in_its_sphere_in_HSE06": {"s": -0.003, "p": -0.005, "d": 0.004}, "isotropic_a_MHz": {"HSE06": -11.9, "DD-PBE0": -11.8, "r²SCAN": -11.6, "PBEsol": -9.09, "PBEsol on the mesh": -9.08}, "axial_b_MHz": {"HSE06": 0.63, "DD-PBE0": 0.63, "r²SCAN": 0.52, "PBEsol": 0.52, "PBEsol on the mesh": 0.53}, "principal_values_in_HSE06_MHz": [-12.6, -12.4, -10.6], "axis_of_b_in_HSE06": "-0.26 -0.15 0.96", "quadrupole_coupling_eQVzz/h_MHz": {"HSE06": 6.29, "DD-PBE0": 6.27, "r²SCAN": 5.67, "PBEsol": 5.04, "PBEsol on the mesh": 5.05}, "η_in_HSE06": 0.35}, {"nucleus": "¹⁴N", "count": 2, "place_Å": "2.39 -0.54 -1.77", "from_the_nearest_atom_with_the_most_spin_Å": 3.4, "neighbours": "3 Al at 1.83 to 1.86 Å and 1 Li at 1.90 Å", "spin_on_each_atom": {"HSE06": 0.08, "DD-PBE0": 0.082, "r²SCAN": 0.113, "PBEsol": 0.145, "PBEsol on the mesh": 0.143}, "spin_in_its_sphere_in_HSE06": {"s": 0.003, "p": 0.059}, "isotropic_a_MHz": {"HSE06": 2.68, "DD-PBE0": 2.65, "r²SCAN": 4.24, "PBEsol": 2.46, "PBEsol on the mesh": 2.51}, "core's_part_of_a_in_HSE06_MHz": -2.07, "axial_b_MHz": {"HSE06": 1.82, "DD-PBE0": 1.85, "r²SCAN": 2.52, "PBEsol": 3.07, "PBEsol on the mesh": 3.05}, "principal_values_in_HSE06_MHz": [6.33, 1.23, 0.49], "axis_of_b_in_HSE06": "0.83 -0.17 -0.53", "quadrupole_coupling_eQVzz/h_MHz": {"HSE06": -0.55, "DD-PBE0": -0.55, "r²SCAN": -0.57, "PBEsol": -0.62, "PBEsol on the mesh": -0.59}, "η_in_HSE06": 0.53}], "agreement_between_methods": {"about": "Each is against HSE06. The overlap is 1 − Σ|s − s′|/Σ(|s| + |s′|) over all atoms, and is 1 where their spins are the same. The counts and the mean are over the shells above that have a principal value of 5 MHz or more in HSE06, and the mean is of the changes' sizes, in the principal value whose axis lies nearest to that of HSE06's largest. DD-PBE0 has nearly HSE06's share of exact exchange in this host, so their agreement is little test.", "DD-PBE0": {"overlap_of_the_atoms'_spins": 1.0, "shells_with_the_same_sign_of_a": "8 of 8", "same_strongest_shell": true, "mean_change_in_the_largest_principal_value_percent": 1}, "r²SCAN": {"overlap_of_the_atoms'_spins": 0.93, "shells_with_the_same_sign_of_a": "7 of 7", "same_strongest_shell": false, "mean_change_in_the_largest_principal_value_percent": 14}, "PBEsol": {"overlap_of_the_atoms'_spins": 0.82, "shells_with_the_same_sign_of_a": "8 of 8", "same_strongest_shell": true, "mean_change_in_the_largest_principal_value_percent": 29}}, "host_crystal": {"space_group": "P6_3mc", "primitive_cell_Å": ["3.1071 0.0000 0.0000", "-1.5536 2.6908 0.0000", "0.0000 0.0000 4.9789"], "supercell_matrix": [[-4, 0, 0], [1, -2, 2], [2, 5, 0]], "nearest_image_Å": 12.4}, "run_times": ["a rough start in PBEsol or PBEsol+U, an HSE06 relaxation, and the couplings in HSE06 and then in the three other methods, and in PBEsol on a mesh, in VASP (160 atoms): 3,820 s on 16 vCPUs (AMD EPYC)."]}